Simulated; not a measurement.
{"formula": "Sr2PdGa2", "space_group": "C2/m", "property": "orbital make-up of the electronic states", "method": {"name": "r²SCAN, with Löwdin's projections of the states", "program": "our DFT code", "known_error": "In our tests on 61 crystals, our DFT code and VASP agreed within 0.05 eV on a centre and 1 point on a share nine times in ten, but another choice of orbitals often changes a share by 10 to 60% of itself, and typically moves a centre by 0.1 eV, or by 0.3 for an early metal's d and 0.7 for a metal's p."}, "notes": ["Our DFT code projects the states on free atoms' orbitals, made orthogonal by Löwdin's method, and our own script averages over energy, so counts and shares are approximate.", "A shell's centre is the mean energy of the middle 80% of its filled states, over all its element's atoms, and its marks are the means around their 10% and 90% points. Its count includes its share of the bonds, so a formally empty shell has one too.", "Energies are from the Fermi level, and states are counted down to −12 eV, or −17 for Ga 4s and Ga 4p. A shell may have gaps between its marks, so its centre is a mean and needn't be a level. Weight in a distant band can pull a mark far out, and the centre too.", "Densities of states are of both spins, and are converged to about 5%, except beside narrow peaks and in dips. Those at the Fermi level are averaged over about 0.1 eV, so beside a steep edge they take in its tail.", "The rest of the states lies in shells that aren't named, such as most elements' outer s, or in no orbital, as between the atoms. Most metals' empty p shells aren't projected on, so their neighbours' counts and shares take in part of that weight.", "The empty d shell of Sr is projected on for the shares, and not for the counts.", "The d shell of Sr is wide enough to take in part of the neighbours' states, so its weight at the Fermi level can be too high."], "values": {"filled_shells": {"Pd 4d": {"electrons_per_atom": 9.4, "centre_eV": -3.25, "lower_mark_eV": -4.2, "upper_mark_eV": -2.3}, "Ga 4s": {"electrons_per_atom": 1.5, "centre_eV": -5.96, "lower_mark_eV": -7.6, "upper_mark_eV": -2.0}, "Ga 4p": {"electrons_per_atom": 2.6, "centre_eV": -1.74, "lower_mark_eV": -4.6, "upper_mark_eV": -0.3}}, "states_at_the_fermi_level_per_eV_per_atom": 0.6, "mean_states_per_eV_per_atom_in_ranges_from_the_fermi_level": {"−1.5 to 0 eV": 0.54, "−0.3 to 0 eV": 0.57, "0 to 0.3 eV": 0.6, "0 to 1.5 eV": 0.57}, "shares_at_the_fermi_level_percent": {"Ga 4p": 53, "Sr 4d": 31, "Pd 4d": 7, "Ga 4s": 2, "the rest": 7}, "states_at_the_fermi_level_per_eV_per_atom_of_its_element": {"Sr 4d": 0.47, "Pd 4d": 0.21, "Ga 4s": 0.034, "Ga 4p": 0.8}}, "structure": {"cell": {"a": 11.629, "b": 4.384, "c": 11.396, "beta": 115.49}, "sites": [["Sr", "4i", 0.008, 0, 0.1641], ["Sr", "4i", 0.1913, 0, 0.6132], ["Pd", "4i", 0.2967, 0, 0.1651], ["Ga", "4i", 0.3082, 0, 0.9404], ["Ga", "4i", 0.4884, 0, 0.6156]], "relaxed_in": "r²SCAN", "starting_structure": "a calculated one from the Alexandria database"}, "ground_state": {"method": "r²SCAN", "program": "our DFT code", "energy_above_hull_meV_per_atom": 44, "magnetic_order": "none"}, "notes_on_the_results": {"notes": ["Within 1.5 eV of the Fermi level the density of states, per eV and atom and averaged over about 0.1 eV, is highest (0.76) at +0.35 eV. It stays above half of that from −1.08 to +0.93 eV. Within 1.5 eV of the Fermi level it is lowest (0.37) at +1.00 eV."]}, "run_times": {"this_property": ["Our DFT code, r²SCAN single point with density of states, 2 runs (10 atoms, 9×9×9 k-mesh, 17×17×17 k-mesh for the density of states): 2.8 to 2.9 min each on 16 vCPUs (AMD EPYC).", "Of these, the runs added for the analysis of the shells (methods run: r²SCAN) used 45 vCPU-minutes.", "Of these, the runs added for the analysis of the Fermi level (methods run: r²SCAN) used 46 vCPU-minutes.", "A calculation may also rest on runs that weren't added for it."]}}